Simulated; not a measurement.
{"formula": "AgCd2GaS4", "space_group": "Pmn2_1", "property": "relaxed structure and ground state", "method": {"name": "optB88-vdW", "program": "VASP 6.6.1", "in_general": "The crystal is relaxed with density functional theory in VASP, a plane-wave PAW code, using optB88-vdW, a nonlocal van der Waals functional, with spin. DFT starts from a learned potential's guess (PET-MAD or PET-OMat) where that lies near the starting structure, and from the starting structure too where the guess goes far. A few collinear magnetic orders are tried wherever a moment survives, and the relaxation keeps the starting symmetry unless such an order lowers it. All this is at 0 K, for perfectly ordered crystals, without zero-point energy, spin–orbit coupling or a Hubbard U. VASP gives the energies, forces and stresses, and our own optimiser moves the atoms and the cell, with the stress corrected for the finite cutoff."}, "structure": {"cell": {"a": 8.21, "b": 6.965, "c": 6.682}, "sites": [["Ag", "2a", 0, 0.1592, 0], ["Cd", "4b", 0.2473, 0.3247, 0.4962], ["Ga", "2a", 0, 0.823, 0.5006], ["S", "2a", 0, 0.1354, 0.6169], ["S", "2a", 0, 0.8211, 0.1551], ["S", "4b", 0.2343, 0.6749, 0.6138]], "relaxed_in": "optB88-vdW", "starting_structure": "a measured one from the Crystallography Open Database", "before_relaxation": {"space_group": "Pmn2_1", "cell": {"a": 8.139, "b": 6.939, "c": 6.601}, "sites": [["Ag", "2a", 0, 0.161, 0], ["Cd", "4b", 0.2477, 0.3264, 0.4972], ["Ga", "2a", 0, 0.8257, 0.5002], ["S", "2a", 0, 0.1394, 0.6132], ["S", "2a", 0, 0.8222, 0.1461], ["S", "4b", 0.2357, 0.6725, 0.6132]]}}, "values": {"volume_Å3_per_atom": 23.88, "density_g_per_cm3": 4.61, "formation_energy_eV_per_atom": -0.614, "band_gap_eV": 0.94, "least_direct_gap_eV": 0.94, "magnetic_order": "none"}, "measured": ["Measured at an unlisted temperature: a = 8.139 Å, b = 6.939 Å and c = 6.601 Å (Pervukhina et al., Acta Crystallographica E, 2005; COD 2205826). The relaxed volume is 2.5% larger. In the measured cell, the relaxed fractional coordinates put every atom within 0.05 Å of its measured place."], "notes_on_the_results": {"notes": ["Relaxed AgCd₂GaS₄: space group Pmn2_1, 16 atoms in the primitive cell, 23.88 Å³ per atom, 4.61 g/cm³", "Neighbours: Ag has 4 S (2 at 2.57 and 2 at 2.58 Å) [AgS₄ tetrahedron, angles 107 to 115°]. Cd has 4 S at 2.54 to 2.57 Å [CdS₄ tetrahedron]. Ga has 4 S at 2.31 Å [GaS₄ tetrahedron]. S1 has 1 Ga at 2.31 Å, 2 Cd at 2.55 Å and 1 Ag at 2.57 Å. S2 has 1 Ga at 2.31 Å, 2 Cd at 2.54 Å and 1 Ag at 2.57 Å. S3 has 1 Ga at 2.31 Å, 2 Cd at 2.56 and 2.57 Å and 1 Ag at 2.58 Å. The shortest Ag–Cd distance is 3.96 Å.", "Formation energy: −0.614 eV per atom, from fcc Ag (space group Fm-3m), hcp Cd (space group P6_3/mmc), α-Ga (space group Cmce) and orthorhombic S₈ (space group Fddd).", "Magnetism: no moments survive from a start with parallel spins.", "Band gap (optB88-vdW): 0.94 eV, direct, at Γ."]}, "run_times": {"this_calculation": ["VASP, optB88-vdW single point, 3 runs (16 atoms): from 87 s (54 k-points) to 2.2 min (64 k-points) on 32 vCPUs (AMD EPYC), summing to 5.3 min.", "The learned potential PET-OMat, finite-difference Hessian to precondition DFT's relaxation (16 atoms): 9 s on 4 vCPUs (AMD EPYC).", "VASP, optB88-vdW relaxation (16 atoms, 36 k-points, 3 steps): 5.0 min on 32 vCPUs (AMD EPYC).", "VASP, optB88-vdW single point with band energies (16 atoms, 54 k-points, bands at 97 k-points): 3.2 min on 32 vCPUs (AMD EPYC).", "Together these used 7.2 vCPU-hours."]}}